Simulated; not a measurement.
{"formula": "CsIO3", "space_group": "R3m", "property": "electric field gradients and quadrupole couplings", "method": {"name": "r²SCAN", "program": "dft", "known_error": "In our tests on 74 crystals, 83 quadrupole couplings of various elements lay typically 10% from the measured ones, and within 25% four times in five, though small ones can be far off."}, "notes": ["The gradients are for atoms at rest. Vzz is the tensor's principal value of largest size. A coupling is the size of eQVzz/h, for the isotope's tabulated quadrupole moment Q (Stone, IAEA, INDC(NDS)-0833, 2021).", "Spin–orbit coupling is left out, which can move the gradients at and beside I. In our tests it moved some heavy elements' by next to nothing, and Bi's in Bi₂Se₃ by over half.", "The remaining notes are on the crystal's structure and ground state.", "The gap in r²SCAN is typically 20 to 30% too narrow, by our tests.", "With spin–orbit coupling a gap in r²SCAN is usually too narrow, so it needn't be nearer the real one than the gap without."], "structure": {"cell": {"a": 6.632, "c": 8.122}, "sites": [["Cs", "3a", 0, 0, 0], ["I", "3a", 0, 0, 0.4823], ["O", "9b", 0.1399, 0.8601, 0.3787]], "relaxed_in": "r²SCAN", "starting_structure": "a calculated one from the Open Quantum Materials Database"}, "values": {"sites": {"Cs": {"Vzz_1e21_V_per_m2": 1.1, "asymmetry": 0.0, "isotope": "133Cs", "quadrupole_coupling_size_MHz": 0.091, "highest_NQR_line_MHz": 0.02}, "I": {"Vzz_1e21_V_per_m2": -52.5, "asymmetry": 0.0, "Vzz_axis": "along c", "isotope": "127I", "quadrupole_coupling_size_MHz": 873, "highest_NQR_line_MHz": 262}, "O": {"Vzz_1e21_V_per_m2": 14.3, "asymmetry": 0.08, "isotope": "17O", "quadrupole_coupling_size_MHz": 8.83, "highest_NQR_line_MHz": 2.65}}}, "ground_state": {"method": "r²SCAN", "program": "dft", "energy_above_hull_meV_per_atom": 0, "magnetic_order": "none"}, "notes_on_the_results": {"notes": ["By Löwdin's projections, I's p orbital along the axis of Vzz holds 1.18 electrons, and the two across it 0.84 each on average. These counts move charge from anions to cations, so they compare only between sites with like neighbours, and to about 0.03 electron. In our tests such counts followed large changes of a gradient, but not always those of about 10%."]}, "run_times": {"this_property": ["r²SCAN single point with electric field gradients (5 atoms, 500 k-points): 6 s on 4 vCPUs (AMD EPYC).", "r²SCAN single point (5 atoms, 500 k-points): 7 s on 4 vCPUs (AMD EPYC).", "Together these used 52 vCPU-seconds."]}}